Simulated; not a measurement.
{"formula": "ZnC4N6", "space_group": "Pnma", "property": "core-level binding energy in X-ray photoemission", "of": {"line": "Zn 2p3/2"}, "method": {"name": "HSE06 without the valence electrons' spin–orbit coupling, with a core electron taken out of one atom in a supercell of 88 atoms, and the valence electrons relaxed (ΔSCF)", "program": "dft", "known_error": "In our tests without moments, this calculation in HSE06 put 15 measured lines of elements past Ti too low by 0.4 to 2.8 eV, so only differences between one element's crystals should be set against measurements."}, "notes": ["The hole leaves the supercell charged. The DFT code adds 0.67 eV for its periodic images, with the electrons' permittivity of 2.1 to 3.1 that it gives in r²SCAN.", "Counted from the valence band's top, an energy tells as much of that top as of the atom's charge, and a spectrum that is counted from the Fermi level would lie higher.", "The energies are the calculation's own, with no measured line to set their scale. In the supercell, the DFT code's search for a lower state of the electrons was off. Satellites, vibrations and surfaces are left out.", "The remaining notes are on the crystal's structure and ground state.", "The gap in r²SCAN+rVV10 is typically 20 to 30% too narrow, by our tests."], "values": {"binding_energy_from_the_valence_band_top_eV": 1017.0, "counted_from": "the valence band's top"}, "structure": {"cell": {"a": 7.659, "b": 7.6, "c": 11.332}, "sites": [["Zn", "4c", 0.2163, 0.25, 0.1558], ["C", "4c", 0.0643, 0.25, 0.478], ["C", "4c", 0.3627, 0.25, 0.4724], ["C", "8d", 0.2258, 0.1007, 0.7755], ["N", "4c", 0.0042, 0.25, 0.0649], ["N", "4c", 0.1612, 0.25, 0.8039], ["N", "4c", 0.2155, 0.25, 0.5259], ["N", "4c", 0.4188, 0.25, 0.0525], ["N", "8d", 0.2261, 0.0425, 0.2569]], "relaxed_in": "r²SCAN+rVV10", "starting_structure": "a measured one from the Crystallography Open Database"}, "ground_state": {"method": "r²SCAN+rVV10", "program": "dft", "energy_above_hull_meV_per_atom": 293, "magnetic_order": "none"}, "notes_on_the_results": {"notes": ["The same calculation in plain r²SCAN gives 1022.81 eV. Part of that difference is the core's own, and alike in all of the element's crystals."]}, "run_times": {"this_property": ["HSE06 single point (44 atoms, 8 k-points): 5.1 min on 16 vCPUs (Intel Xeon).", "r²SCAN DFPT permittivity and Born charges with their ground state (44 atoms, 18 k-points, 32-point k-mesh for the field's response in a reduced basis): 4.0 min on 16 vCPUs (AMD EPYC).", "pydefect, image-charge correction: 2 s on 4 vCPUs (Intel Xeon).", "HSE06 ΔSCF core-level binding energy from a ground state and a spin-polarised core-hole run (88 atoms, 4 k-points): 25 min on 32 vCPUs (AMD EPYC).", "r²SCAN+rVV10 single point (44 atoms, 8 k-points): 34 s on 4 vCPUs (Intel Xeon).", "r²SCAN single point (44 atoms, 8 k-points): 27 s on 4 vCPUs (Intel Xeon).", "r²SCAN ΔSCF core-level binding energy from a ground state and a spin-polarised core-hole run (88 atoms, 4 k-points): 39 s on 16 vCPUs (AMD EPYC).", "Together these used 16 vCPU-hours."]}}